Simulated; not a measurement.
{"formula": "Zr2N", "space_group": "I4_1/amd", "property": "orbital make-up of the electronic states", "method": {"name": "r²SCAN, with Löwdin's projections of the states", "program": "our DFT code", "known_error": "In our tests on 61 crystals, our DFT code and VASP agreed within 0.05 eV on a centre and 1 point on a share nine times in ten, but another choice of orbitals often changes a share by 10 to 60% of itself, and typically moves a centre by 0.1 eV, or by 0.3 for an early metal's d and 0.7 for a metal's p."}, "notes": ["Our DFT code projects the states on free atoms' orbitals, made orthogonal by Löwdin's method, and our own script averages over energy, so counts and shares are approximate.", "A shell's centre is the mean energy of the middle 80% of its filled states, over all its element's atoms, and its marks are the means around their 10% and 90% points. Its count includes its share of the bonds, so a formally empty shell has one too.", "What a shell has below the lowest energy that is counted, as in the 2s bands of N, O and F, is left out, so its count can be short.", "Energies are from the Fermi level, and states are counted down to −12 eV. A shell may have gaps between its marks, so its centre is a mean and needn't be a level. Weight in a distant band can pull a mark far out, and the centre too.", "Densities of states are of both spins, and are converged to about 5%, except beside narrow peaks and in dips. Those at the Fermi level are averaged over about 0.1 eV, so beside a steep edge they take in its tail.", "The rest of the states lies in shells that aren't named, such as most elements' outer s, or in no orbital, as between the atoms. Most metals' empty p shells aren't projected on, so their neighbours' counts and shares take in part of that weight."], "values": {"filled_shells": {"Zr 4d": {"electrons_per_atom": 2.8, "centre_eV": -2.22, "lower_mark_eV": -5.5, "upper_mark_eV": -0.5}, "N 2p": {"electrons_per_atom": 4.1, "centre_eV": -4.97, "lower_mark_eV": -6.1, "upper_mark_eV": -3.6}}, "states_at_the_fermi_level_per_eV_per_atom": 0.41, "mean_states_per_eV_per_atom_in_ranges_from_the_fermi_level": {"−1.5 to 0 eV": 0.67, "−0.3 to 0 eV": 0.36, "0 to 0.3 eV": 0.42, "0 to 1.5 eV": 0.58}, "shares_at_the_fermi_level_percent": {"Zr 4d": 89, "N 2p": 5, "the rest": 6}, "states_at_the_fermi_level_per_eV_per_atom_of_its_element": {"Zr 4d": 0.55, "N 2p": 0.064}}, "structure": {"origin_choice": 2, "cell": {"a": 4.522, "c": 9.634}, "sites": [["Zr", "8e", 0, 0.25, 0.1075], ["N", "4a", 0, 0.75, 0.125]], "relaxed_in": "r²SCAN", "starting_structure": "a calculated one from the Alexandria database"}, "ground_state": {"method": "r²SCAN", "program": "our DFT code", "energy_above_hull_meV_per_atom": 5, "magnetic_order": "none"}, "notes_on_the_results": {"notes": ["Within 1.5 eV of the Fermi level the density of states, per eV and atom and averaged over about 0.1 eV, is highest (1.01) at −1.30 eV. It stays above half of that from −2.12 to −0.48 eV, which reaches beyond those 1.5 eV. Within 1.5 eV of the Fermi level it is lowest (0.35) at −0.15 eV.", "The remaining notes are on the crystal's structure and ground state.", "The crystal lies 5 meV per atom above another structure of this formula, one from the Materials Project in space group P4_2/mnm."]}, "run_times": {"this_property": ["Our DFT code, r²SCAN single point with density of states (6 atoms, 9×9×9 k-mesh, 16×16×16 k-mesh for the density of states): 11 s on 16 vCPUs (AMD EPYC)."]}}